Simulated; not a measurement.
{"formula": "Ba2MgBiSb", "space_group": "Cmc2_1", "property": "point defect", "of": {"defect": "K on Ba's site", "site": ["Ba", "4a", 0, 0.2022, 0.3171]}, "method": {"name": "HSE06 supercell at one k-point, with the atoms held where r²SCAN+rVV10 left them after a search in PBEsol, and corrected for its size", "program": "VASP 6.6.1, with our DFT code for the band gap and the permittivities, and pydefect 0.10.1 for the correction"}, "notes": ["Only the nearest neighbours are listed, so longer bonds may be left out.", "A shallow level's depth isn't the hybrid's own, since the model takes its mass and permittivity from the study in r²SCAN.", "The remaining notes are on the crystal's structure and ground state.", "The ground state's two gaps alone don't show whether spin–orbit coupling has inverted the bands.", "Without spin–orbit coupling, the gap in r²SCAN+rVV10 of a compound of Pb, Bi or Po can be far wider than the real one, as it is in PbTe and Bi₂Te₃.", "With spin–orbit coupling a gap in r²SCAN+rVV10 is usually too narrow, unless the bands are inverted, so it needn't be nearer the real one than the gap without."], "caution": "Some of these results are doubtful; see the notes after them.", "values": {"host_band_gap_eV": 1.19, "stable_charges": [0, -1], "transition_levels": [{"charges": "0/-1", "above_valence_band_eV": 0.02, "below_conduction_band_eV": 1.17, "kind": "shallow acceptor"}]}, "structure": {"cell": {"a": 4.957, "b": 18.597, "c": 8.423}, "sites": [["Ba", "4a", 0, 0.033, 0], ["Ba", "4a", 0, 0.2022, 0.3171], ["Mg", "4a", 0, 0.4085, 0.145], ["Bi", "4a", 0, 0.1693, 0.7258], ["Sb", "4a", 0, 0.44, 0.7946]], "relaxed_in": "r²SCAN+rVV10", "starting_structure": "a calculated one from the Open Quantum Materials Database"}, "ground_state": {"method": "r²SCAN+rVV10", "program": "our DFT code", "energy_above_hull_meV_per_atom": 5, "magnetic_order": "none"}, "notes_on_the_results": {"notes": ["Charges from +1 to −1 were calculated, in a supercell of 50 atoms whose images lie 12.8 Å apart. There, at one mean-value k-point, away from Γ, VASP relaxed nine defect structures with PBEsol, and then, with r²SCAN+rVV10, the best at each charge that the defect held. A relaxation stops, often at its first step in the second functional, once it is predicted to gain under 4 meV more in the first or 8 meV in the second, and that gain is counted. One that runs out of steps may have up to 50 meV left. The size correction (after Kumagai and Oba) uses a static permittivity of 15.3 to 15.9 by axis. Of two sites it is on the one that is lowest at a charge of −1, by 0.06 eV in PBEsol. Its other charges were started only there, and on another site its levels may differ.", "VASP then ran HSE06 on two of the defect's structures and on the perfect cell, with the atoms held. Those are the states that were stable in r²SCAN or might become so, and the hybrid hasn't tested any other charge. The valence-band top is the perfect cell's highest level, moved by r²SCAN's step from its k-point to the true top, and the gap of 1.2 eV is HSE06's by our DFT code. These values leave out spin–orbit coupling, which narrows the ground state's gap by 0.30 eV.", "As the Fermi level rises through the gap, the defect's charge goes from 0 to −1. (0/−1) is shallow: no deeper state of its hole was found, and a hydrogen-like model with a calculated band mass of 0.39 free-electron masses binds it by roughly 0.022 eV. No positive state was found to be stable in the gap.", "Counting from the valence-band top, the study from r²SCAN+rVV10's energies, in the same gap, has (0/−1) shallow, about 0.022 eV from the valence-band top by a hydrogen-like model.", "At a charge of −1, it has 3 Bi at 3.54 Å, 2 Sb at 3.70 Å, 1 Ba at 4.06 Å and 3 Mg at 4.07 to 4.25 Å, where Ba had 3 Bi at 3.50 to 3.53 Å, 2 Sb at 3.63 Å, 3 Mg at 4.10 to 4.24 Å and 1 Ba at 4.13 Å.", "In HSE06 some of the charge is in a band at a charge of 0, so that state is left out.", "These further numbers aren't settled. A state at a charge of 0 isn't counted, since some of the charge is in a band. If it is counted, then by HSE06's own states, at 0 and −1, (0/−1) lies 0.03 eV above the valence-band top. The energy of so spread a hole depends on the cell. At its one k-point, the perfect crystal's highest filled level lies 0.18 eV below the valence-band top, and the hole gains up to 0.07 eV by exchange with itself.", "Another form of this crystal is 1 meV per atom lower, so this one may be unstable to a distortion that this supercell can't hold."], "on_the_method": {"known_error": "Only two deep acceptors' levels were checked, which were 0.06 and 0.13 eV deeper than measured."}}, "run_times": {"this_property": ["Our DFT code, r²SCAN single point, 2 runs (10 atoms): 15 s (24 k-points) and 37 s (144 k-points) on 4 vCPUs (AMD EPYC).", "Our DFT code, r²SCAN single point with band energies, 2 runs (10 atoms, 24 k-points): 18 s (bands at 9 k-points) and 37 s (bands at 47 k-points) on 4 vCPUs (AMD EPYC).", "Our DFT code, HSE06 single point with band energies (10 atoms, 48 k-points, bands at 2 k-points): 1.8 min on 32 vCPUs (AMD EPYC).", "Our DFT code, r²SCAN single point with band energies (10 atoms, 48 k-points, bands at 4 k-points): 18 s on 4 vCPUs (AMD EPYC).", "Our DFT code, r²SCAN DFPT Γ-point phonons, permittivity and Born charges with their ground state (10 atoms, 60 k-points, 225-point k-mesh for the density and further k-points of its own for the field's response): 2.5 min on 16 vCPUs (AMD EPYC).", "pydefect, finite-size charge corrections, 10 runs: 2 to 3 s each on 4 vCPUs (AMD EPYC), summing to 21 s.", "Its runs, timed or not, include those on the perfect crystal, and the semilocal search for the defect's structures."]}}